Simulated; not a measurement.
{"formula": "C9H20N4", "space_group": "Cmc2_1", "property": "band gap", "method": {"name": "HSE06, without phonons or spin–orbit coupling, but for the values that name the coupling", "program": "dft", "known_error": "In our tests on crystals of molecules or rare-gas atoms, HSE06's gap was 2 to 4.6 eV narrower than our G₀W₀'s and 3.8 narrower than one measured band gap, though 0.3 above one edge of absorption."}, "notes": ["HSE06's band edges were sought on its k-mesh, at points where the ground state's bands lie at or near their edges, and where its own levels pointed to a narrower gap. So a place that symmetry doesn't fix is usually taken from those bands, and is only rough.", "Coordinates of k are in the reciprocal axes of the conventional cell.", "The remaining notes are on the crystal's structure and ground state.", "r²SCAN makes azides too stable beside N₂. So an azide can seem stable though the real one would release energy by giving off N₂."], "structure": {"cell": {"a": 9.436, "b": 11.067, "c": 9.773}, "sites": [["C", "4a", 0, 0.153, 0], ["C", "8b", 0.1324, 0.198, 0.0737], ["C", "8b", 0.1397, 0.3357, 0.0834], ["C", "8b", 0.1689, 0.3954, 0.9457], ["C", "8b", 0.2528, 0.3752, 0.1856], ["H", "4a", 0, 0.0541, -0.002], ["H", "4a", 0, 0.1824, 0.893], ["H", "4a", 0, 0.3505, 0.2456], ["H", "4a", 0, 0.4738, 0.144], ["H", "8b", 0.1062, 0.3594, 0.8617], ["H", "8b", 0.1338, 0.1612, 0.1778], ["H", "8b", 0.1514, 0.4928, 0.9514], ["H", "8b", 0.1436, 0.1549, 0.6498], ["H", "8b", 0.2289, 0.1669, 0.0232], ["H", "8b", 0.2336, 0.3355, 0.2861], ["H", "8b", 0.2195, 0.1199, 0.4212], ["H", "8b", 0.2458, 0.0264, 0.6951], ["N", "4a", 0, 0.2726, 0.4161], ["N", "4a", 0, 0.3201, 0.5238], ["N", "4a", 0, 0.3655, 0.6326], ["N", "4a", 0, 0.379, 0.1439]], "relaxed_in": "r²SCAN+rVV10", "starting_structure": "a measured one from the Crystallography Open Database"}, "values": {"band_gap_eV": 6.06, "gap_type": "direct", "valence_top_at": "near k = (0, 0.23, 0)", "conduction_bottom_at": "near k = (0, 0.23, 0)", "least_direct_gap_eV": 6.06, "band_gap_with_spin_orbit_eV": 6.06}, "ground_state": {"method": "r²SCAN+rVV10", "program": "dft", "energy_above_hull_meV_per_atom": 129, "band_gap_eV": 5.14, "magnetic_order": "none"}, "notes_on_the_results": {"notes": ["The valence bands are as high at Γ, to within 0.01 eV.", "Spin–orbit coupling doesn't change the gap in r²SCAN on this structure, and so is taken not to change HSE06's.", "The remaining notes are on the crystal's structure and ground state.", "Its volume ends 5% smaller than in the measured structure from which it began. The calculation leaves out thermal and zero-point expansion."]}, "run_times": {"this_property": ["HSE06 single point with band energies (66 atoms, 16 k-points, bands at 4 k-points): 41 s on 16 vCPUs (AMD EPYC).", "r²SCAN single point, 2 runs (66 atoms): 8 s (24 k-points) and 18 s (96 k-points) on 16 vCPUs (AMD EPYC).", "r²SCAN single point with band energies, 2 runs (66 atoms, 24 k-points): 16 s (bands at 16 k-points) and 22 s (bands at 42 k-points) on 16 vCPUs (AMD EPYC).", "r²SCAN+SOC single point with band energies (66 atoms, 24 k-points, with a search for the band edges over many further k-points): 93 s on 16 vCPUs (AMD EPYC).", "Together these used 53 vCPU-minutes.", "Of these, the runs added for a study of the band edges with spin–orbit coupling (methods run: r²SCAN, r²SCAN+SOC) used 42 vCPU-minutes.", "A calculation may also rest on runs that weren't added for it."]}}